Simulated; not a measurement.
{"defect": "Nb in place of Hf", "place": "0.8 Å into the amorphous HfO₂ from interface 1, amorphous InGaZn₄O₇ under amorphous HfO₂", "stack": "amorphous HfO₂ on amorphous InGaZn₄O₇", "series": ["an impurity on one Hf site of amorphous HfO₂ (at atom Hf175) in a stack of amorphous HfO₂ on amorphous InGaZn₄O₇, by its element"], "model": "The clean cell has 263 atoms and is 11.0 × 11.0 Å in the plane. It repeats 14 Å of amorphous InGaZn₄O₇ and 12 Å of amorphous HfO₂, with no vacuum. The periodic stack has 14 Å of amorphous InGaZn₄O₇ and 12 Å of amorphous HfO₂, with two abrupt interfaces and no hydrogen. Both glasses were melted and quenched together, with walls to keep their cations from mixing, on the learned potential NEP89, and then annealed on the learned potential PET-MAD, while a restraint kept the layers from polarising along the normal. This one was chosen from 10 that r²SCAN relaxed, by their energies, gaps, built-in fields and odd coordinations. r²SCAN aged it by keeping whichever of 560 local disturbances lowered it, and relaxed its atoms and its period at a fixed area. It is one model of many possible local structures.", "method": "Plane-wave PAW DFT in our DFT code, with waves that fade out about a cutoff of 510 eV and end at 561, the one k-point (¼, ¼, ¼) and 0.01 eV of Gaussian smearing. The meta-GGA r²SCAN and the screened hybrid HSE06 each relaxed all the atoms, at a fixed lattice. The learned potential PET-MAD, which knows no charge, relaxed 42 starts near this site and proposed 6 forms. Rough neutral single points, and then the relaxed states' orbitals, suggested which charges could be stable with the Fermi level between about 0.0 and 4.1 eV on HSE06's scale below. No charge past ±4 was tried, nor past ±2 in a cell that differs from the clean one only by an O atom or an added H. r²SCAN relaxed the likeliest forms, and some that were built by rule, with the charge +1 or 0. In each charge that it held, it also relaxed any new form among the lowest two that another learned potential found from those forms and 32 or more distortions. That search had two rounds, whose starts and forms are counted together, repeats included. The second had more and other distortions, and handed up to twice as many forms to r²SCAN. HSE06 relaxed the lowest of them and further starts, with the charge +1 or 0. Each charge's lowest state was then solved again, in every functional, with a free spin and a search for lower electronic states. A charge counts only if it stays at the defect. Its periodic images are removed by this study's own solution of Komsa and Pasquarello's model, with a Gaussian charge and a fitted dipole between layers of calculated permittivity, lined up at the far atoms. As a check, HSE06 relaxed each state again in a cell of twice the area, without that search. A layer's band edges are calculated apart, in the same functional on a k-mesh, and lined up by the potential at its inner atoms. They are the bulk material's, and lack a thin layer's confinement, though a monolayer's are those of the lone sheet. A crystal's have r²SCAN's shift from spin–orbit coupling, which nothing else has, and a glass's lie in the tails of its bands. No energy has vibrations or temperature.", "known_errors": "Against 10 measured levels of dangling bonds at Si and SiC under SiO₂, HSE06 was 0.58 eV off on average (28% of the gap). That failed our check, as it did no better between like cases than predicting no change. On Si its +1/0 levels were on average 0.31 eV too low (28%), and its 0/−1 levels 0.13 eV too high (12%). On SiC those of a C adatom over a second-layer C, which may not be the measured centre, were 2.01 eV too high (62%). Against 46 measured levels of main-group defects in bulk crystals, placed in the middle of such stacks' channels, HSE06 gave a value for 43, and was 0.13 eV off on average (7% of the gap). That missed our marks, but beat predicting no change between like cases. Against 24 measured levels of transition metals placed likewise, HSE06 was 0.18 eV off on average (13% of the gap). That passed our check. Against 9 measured levels in insulators, which are less surely assigned, HSE06 gave a value for 7, and was 0.54 eV off on average (8% of the insulator's calculated gap), mostly too low. That missed our marks, but beat predicting no change between like cases. Against 36 measured valence offsets at insulators, HSE06 was 0.73 eV off on average (36% of their size), mostly too low. That missed our marks, but beat predicting no change between like cases. HSE06's isotropic hyperfine couplings were a median of 22% from 9 measured ones. That missed our marks, but beat predicting no change between like cases. A 4×4 k-mesh moved r²SCAN's formation energies of seven defects by up to 0.03 eV (about 1%) in a stack on Si that is 12 Å wide, and a Si vacancy's by 0.18 eV (about 5%) in one of 11 Å. The search for forms had one round unless the method says two, and it can miss a lower one, above all in a glass. After one round, a harder search put some charge over 0.1 eV lower in r²SCAN in 18 of 70 random defects, by 0.55 eV on average (19% of those formation energies) and up to 1.3. After two, a third round did so in 8 of 50 others, by 0.47 eV on average (23% of those formation energies) and up to 1.0. A state with fewer than two unpaired electrons had our DFT code's light search for lower electronic states, and its standard one lowered none of 180 such states. In 139 defects, VASP's r²SCAN levels on the same structures differed by 0.02 eV on average (0.8% of the first layer's HSE06 gap).", "notes": ["In HSE06 these atoms have left their sites in the clean stack, by up to 1.9 Å: in charge +1, O70, O115 and O139. The energies and levels of such a charge include that rearrangement.", "In HSE06's charge +1 the stack has rebonded well beyond the defect, and an atom over 5 Å away has moved by over 1 Å. Its energy and levels include that rearrangement.", "None of the other charges that were tried gave HSE06 a deep level in that range. This cell can't show a shallow level.", "The defect may have further levels in its own layer's wider gap, since a charge whose orbital lies in the bands of amorphous InGaZn₄O₇ can't be kept on it here.", "In HSE06 the valence band of amorphous HfO₂ reaches into the gap of amorphous InGaZn₄O₇, to 0.27 eV, so a level or a Fermi level under that lies in that band."], "conventions": "Edges, levels and orbitals count from each functional's own valence edge of amorphous InGaZn₄O₇, where that layer comes nearest to the defect. A formation energy has the Fermi level there, and exchanges atoms with bcc Nb and hcp Hf. A solid element has its r²SCAN structure, a dense k-mesh, and no spin unless it's Cr, Mn, Fe, Co or Ni. A hybrid's energy for a metal is a doubtful zero, as the program often warned there of an unstable state, and its search lowered Co and Ni by 0.1 to 0.3 eV an atom. Atoms keep their numbers in the clean stack. The near atoms' places count from the defect's centre, with z across the layers. Each is at its periodic image nearest that, so a bond may cross the cell's edge. An IAO charge is an atom's charge in our DFT code's intrinsic atomic orbitals.", "the_site_in_the_clean_stack_in_HSE06": {"atoms": [{"atom": "Hf175", "bonds_angstrom": ["O 1.939", "O 1.977", "O 2.015", "O 2.046", "O 2.187"], "iao_charge": 1.47}]}, "band_edges_eV": {"HSE06": {"amorphous InGaZn₄O₇": {"valence": 0.0, "conduction": 2.47}, "amorphous HfO₂": {"valence": 0.27, "conduction": 5.83}}, "HISS": {"amorphous InGaZn₄O₇": {"valence": 0.0, "conduction": 3.4}, "amorphous HfO₂": {"valence": 0.31, "conduction": 6.67}}, "TASK": {"amorphous InGaZn₄O₇": {"valence": 0.0, "conduction": 2.25}, "amorphous HfO₂": {"valence": 0.09, "conduction": 5.41}}, "r²SCAN": {"amorphous InGaZn₄O₇": {"valence": 0.0, "conduction": 1.32}, "amorphous HfO₂": {"valence": 0.13, "conduction": 4.58}}}, "lowest held charges as the Fermi level rises through the gap of amorphous InGaZn₄O₇": {"HSE06": ["+1"], "HISS": ["+1"], "TASK": ["+1"], "r²SCAN": ["+1"]}, "charge_states": [{"charge": "+1", "formation_energy_eV": {"HSE06": -1.26, "HISS": -1.84, "r²SCAN": -0.29}, "in_HSE06": {"net_spin_moment_mu_B": 0, "atoms": [{"atom": "Nb264", "bonds_angstrom": {"O210": 1.837, "O243": 1.968, "O236": 1.974, "O195": 1.991, "O139": 2.0, "O220": 2.278}, "iao_charge": 1.81}, {"atom": "O70", "bonds_angstrom": {"Hf177": 2.064, "Hf153": 2.105, "Hf157": 2.214}, "bond_angles_degrees": [101.8, 103.0, 146.3], "iao_charge": -0.8, "iao_charge_in_the_clean_stack": -0.83}, {"atom": "Hf151", "bonds_angstrom": {"O263": 1.953, "O255": 1.954, "O211": 2.006, "O260": 2.106, "O207": 2.188}, "iao_charge": 1.5, "iao_charge_in_the_clean_stack": 1.51}, {"atom": "O115", "bonds_angstrom": {"Hf172": 1.981, "Hf158": 2.281, "Hf153": 2.434, "Hf168": 2.545}, "bond_angles_degrees": [84.0, 94.1, 101.1, 122.7, 126.4, 126.6], "iao_charge": -0.79, "iao_charge_in_the_clean_stack": -0.75}, {"atom": "Hf157", "bonds_angstrom": {"O184": 2.053, "O250": 2.067, "O113": 2.093, "O232": 2.105, "O218": 2.154, "O70": 2.214, "O228": 2.32}, "iao_charge": 1.52, "iao_charge_in_the_clean_stack": 1.53}, {"atom": "O139", "bonds_angstrom": {"Nb264": 2.0, "Hf158": 2.094, "Hf168": 2.117}, "bond_angles_degrees": [100.4, 105.1, 139.0], "iao_charge": -0.77, "iao_charge_in_the_clean_stack": -0.82}, {"atom": "Hf172", "bonds_angstrom": {"O115": 1.981, "O262": 2.022, "O71": 2.13, "O200": 2.142, "O187": 2.177, "O251": 2.187}, "iao_charge": 1.5, "iao_charge_in_the_clean_stack": 1.54}, {"atom": "Hf168", "bonds_angstrom": {"O238": 2.027, "O77": 2.041, "O250": 2.104, "O139": 2.117, "O254": 2.126, "O131": 2.212, "O115": 2.545}, "iao_charge": 1.54, "iao_charge_in_the_clean_stack": 1.53}], "new_bonds_angstrom": {"O115–Hf158": 2.28, "O115–Hf168": 2.55, "O139–Nb264": 2.0, "O195–Nb264": 1.99, "O210–Nb264": 1.84, "O220–Nb264": 2.28, "O236–Nb264": 1.97, "O243–Nb264": 1.97}, "broken_bonds_angstrom": {"O70–Hf151": 4.02, "O115–Hf157": 3.45, "O139–Hf172": 3.74, "Hf168–O218": 3.17}, "largest_move_of_a_host_atom_angstrom": {"within 5 Å": 1.86, "beyond": 1.51}, "localised_orbitals": [{"eV": 5.12, "spin": "both", "filling": 0.0, "share_on_the_near_atoms": 0.51, "largest_shares": {"Nb264": 0.32}}, {"eV": 5.36, "spin": "both", "filling": 0.0, "share_on_the_near_atoms": 0.46, "largest_shares": {"Nb264": 0.28}}], "included_correction_for_periodic_images_eV": -0.03, "near_atoms_angstrom": {"Nb264": [0.0, 0.0, 0.0], "O210": [0.03, -1.82, 0.28], "O243": [1.76, 0.46, -0.75], "O236": [-1.06, 1.52, -0.68], "O195": [1.02, 0.59, 1.61], "O139": [-1.35, 0.1, 1.48], "O220": [-0.17, -0.84, -2.11], "Zn36": [1.56, -0.1, -2.74], "O131": [-2.93, -1.35, -0.13], "Zn37": [-0.06, -2.84, -1.57], "Hf158": [-0.28, -0.38, 3.22], "Zn24": [-0.47, 2.68, -2.22], "O213": [0.8, -1.98, 2.83], "O190": [2.57, -1.79, -1.76], "Zn35": [-1.36, -0.12, -3.4], "Hf150": [2.45, 2.03, 1.84], "Hf145": [-2.76, 2.44, 0.13], "Hf168": [-3.25, -0.69, 1.96], "O77": [-2.02, -1.81, 3.14], "O238": [-3.88, 1.03, 1.08], "O71": [-2.21, 3.24, 1.95], "O115": [-2.2, 0.7, 3.82], "O254": [-4.48, -2.35, 1.48], "Hf172": [-2.46, 2.65, 3.98], "O228": [3.94, -1.31, 3.98], "O250": [-4.8, 0.05, 3.17], "O251": [-0.82, 4.09, 4.12], "O200": [-1.25, 2.04, 5.63], "O262": [-4.41, 3.03, 3.58], "Hf153": [-2.02, 0.06, 6.17], "O184": [-3.21, -1.51, 5.6], "O218": [-4.77, -2.65, 3.94], "Hf157": [-5.06, -0.81, 5.03], "O113": [4.58, 0.51, 5.9], "O70": [-4.03, 0.69, 6.29], "O187": [-3.19, 3.66, 5.76], "O232": [4.99, -2.2, 6.3], "Hf177": [5.46, 1.38, 7.52], "O211": [-3.84, -2.71, 8.34], "O255": [-2.61, -0.68, 9.92], "O207": [4.66, -2.22, 9.07], "O260": [-4.9, 0.64, 9.34], "Hf151": [-4.43, -1.38, 9.71], "O263": [-4.79, -2.55, 11.23]}}, "change of HSE06's formation energy in a cell of twice the area, eV": 0.12, "higher_forms_without_the_electronic_search": {"r²SCAN": [{"eV_higher": 0.27, "net_spin_moment_mu_B": 0, "new_bonds_angstrom": {"O195–Nb264": 1.95, "O210–Nb264": 1.83, "O220–Nb264": 2.17, "O236–Nb264": 1.93, "O243–Nb264": 1.88}}, {"eV_higher": 0.35, "net_spin_moment_mu_B": 0, "new_bonds_angstrom": {"Ga6–O238": 1.98, "Zn31–O104": 2.04, "Zn50–O131": 1.9, "Zn53–O131": 2.28, "O195–Nb264": 1.98, "O210–Nb264": 1.86, "O220–Nb264": 2.09, "O236–Nb264": 1.89, "O243–Nb264": 1.89}, "broken_bonds_angstrom": {"Zn37–O210": 2.64, "Zn50–O104": 2.79, "O131–Hf168": 3.89, "Hf170–O238": 3.81, "Hf181–O251": 2.89}}]}}], "to_add_to_HSE06's_formation_energies_eV": {"with Hf from amorphous HfO₂ that is in equilibrium with the element O": -10.39}, "charges_tried_and_not_held": {"HSE06": {"0": "an electron lay in the stack's own empty states, wholly or in part"}, "r²SCAN": {"0": "an electron lay in the stack's own empty states, wholly or in part"}}, "agreement_of_the_functionals": {"formation_energies_of_one_sign": "1 of 1"}, "run_times": ["r²SCAN relaxation in our DFT code, 9 runs (263 atoms): 108 to 2,989 s each on 16 vCPUs (AMD EPYC, Intel Xeon, Intel Xeon Platinum 8488C).", "search of the defect's forms with the learned potential PET-MAD, 2 runs (263 atoms): 254 to 332 s each on 16 vCPUs (AMD EPYC).", "r²SCAN single point with a search for lower states in our DFT code, 3 runs (263 atoms): 173 to 236 s each on 32 vCPUs (AMD EPYC).", "r²SCAN rough single points on the proposed forms in our DFT code (263 atoms): 122 s on 16 vCPUs (AMD EPYC).", "relaxations with a learned potential, and not DFT, 2 runs (263 atoms): 7 to 10 s each on one shared H100.", "HSE06 relaxation in our DFT code, 2 runs (263 to 526 atoms): 42 to 44 s each on one H200.", "HSE06 single point with a search for lower states in our DFT code, 2 runs (263 atoms): 1,211 to 1,570 s each on 32 vCPUs (AMD EPYC).", "HSE06 relaxation in our DFT code, 2 runs (263 atoms): 552 to 2,675 s each on 32 vCPUs (AMD EPYC).", "HISS single point with a search for lower states in our DFT code (263 atoms): 85 s on one H100.", "HISS single point with a search for lower states in our DFT code (263 atoms): 1,617 s on 32 vCPUs (AMD EPYC).", "TASK single point with a search for lower states in our DFT code (263 atoms): 20 s on one H100.", "TASK single point with a search for lower states in our DFT code (263 atoms): 174 s on 32 vCPUs (AMD EPYC).", "r²SCAN relaxation in our DFT code (263 atoms): 19 s on one H100.", "HSE06 relaxation in our DFT code (526 atoms): 101 s on one H100."]}